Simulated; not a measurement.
{"formula": "LaAgSe2", "space_group": "P2_1/c", "property": "large polarons", "method": {"name": "r²SCAN+rVV10, by Fröhlich's model and Feynman's solution of it, from the band masses, the Born charges and the vibrations at Γ, with the response to a field in r²SCAN", "program": "dft", "known_error": "In our tests on six simple semiconductors and halides, the electrons' coupling lay within 20% of the value that follows from measurements in five (listed by Devreese, arXiv:cond-mat/0004497) and was half of it in CuCl (whose measured phonon we took from memory), and holes, edges of d or f bands and compounds of Pb, Bi or Po weren't tested."}, "notes": ["Spin–orbit coupling is left out. Where an edge is made of the levels of Se, other than s levels, it can change that carrier's mass severalfold, and the other values change with the mass.", "Masses are in electron masses, at the polar phonons' energy from each band edge, and α is the Fröhlich coupling. The model leaves out short-range forces, which can trap a carrier whatever its α.", "The remaining notes are on the crystal's structure and ground state.", "r²SCAN+rVV10 puts Cu's and Ag's filled d levels too high, so such a compound's gap is typically 0.6 to 1.1 eV too narrow, and can close."], "caution": "Some of these results are doubtful; see the notes after them.", "structure": {"cell": {"a": 7.015, "b": 7.709, "c": 7.458, "beta": 98.64}, "sites": [["Ag", "4e", 0.0821, 0.1635, 0.0457], ["La", "4e", 0.306, 0.5474, 0.2017], ["Se", "4e", 0.104, 0.6057, 0.794], ["Se", "4e", 0.4343, 0.2312, 0.9945]], "relaxed_in": "r²SCAN+rVV10", "starting_structure": "a calculated one from the Alexandria database"}, "values": {"electron_frohlich_coupling": 0.927, "electron_polaron_binding_meV": 21, "electron_polaron_mass_m_e": 0.39, "hole_frohlich_coupling": 1.1, "hole_polaron_binding_meV": 25, "hole_polaron_mass_m_e": 0.49, "mean_longitudinal_polar_phonon_meV": 22}, "ground_state": {"method": "r²SCAN+rVV10", "program": "dft", "energy_above_hull_meV_per_atom": 0, "magnetic_order": "none"}, "notes_on_the_results": {"notes": ["ε∞ is 8.61 and ε₀ is 18.8, and 1/ε∞ − 1/ε₀, as a mean over directions, is 0.0628. The longitudinal polar modes that screen most lie between 20 and 25 meV.", "Electrons, at Γ: the conductivity mass is 0.33, and α uses ⟨√m⟩² = 0.35. Summed over the polar modes, α is 0.93, and with a mean phonon of 22 meV the length √(ħ/2mω) is 22.0 Å. The polaron is bound by 20.9 meV, and its mass is 0.39. By direction and band, the masses run from about 0.21 to 0.76 or more, so one mass stands for them only roughly.", "Holes, at Γ: the conductivity mass is 0.37, and α uses ⟨√m⟩² = 0.49. Summed over the polar modes, α is 1.10, and with a mean phonon of 22 meV the length √(ħ/2mω) is 18.6 Å. The polaron is bound by 24.9 meV, and its mass is 0.49. With the band's anisotropy, the coupling is taken to add to the polaron's mass as α = 1.49 would in a round band. By direction and band, the masses run from about 0.15 to 1.4 or more, so one mass stands for them only roughly.", "With so narrow a calculated gap, ε∞ and a light band's mass can be far off, and the polarons' values with them."]}, "run_times": {"this_property": ["r²SCAN+rVV10 finite-difference Γ-point phonons with their ground state (16 atoms, 60 k-points): 6.5 min on 16 vCPUs (Intel Xeon).", "r²SCAN DFPT permittivity and Born charges with their ground state (16 atoms, 60 k-points, further k-points of its own for the field's response): 2.7 min on 16 vCPUs (AMD EPYC).", "r²SCAN+rVV10 single point with band energies (16 atoms, 24 k-points, bands at 105 k-points): 14 s on 16 vCPUs (AMD EPYC).", "Together these used 2.5 vCPU-hours."]}}